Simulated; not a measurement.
{"formula": "CsPbI3", "space_group": "Pnma", "property": "relaxed structure and ground state", "method": {"name": "r²SCAN", "program": "ABINIT 10.8.3", "in_general": "The crystal is relaxed with density functional theory in ABINIT, a plane-wave PAW code, using r²SCAN, a meta-GGA functional, with spin. DFT starts from a learned potential's guess (PET-MAD or PET-OMat) where that lies near the starting structure, and from the starting structure too where the guess goes far. A few collinear magnetic orders are tried wherever a moment survives, and the relaxation keeps the starting symmetry unless such an order lowers it. All this is at 0 K, for perfectly ordered crystals, without zero-point energy, spin–orbit coupling, a Hubbard U or long-range dispersion forces. ABINIT's PAW files are the JTH set, which was made with PBE.", "caveats": ["Spin–orbit coupling, which is left out, may narrow this gap. In our tests on 186 insulators with lead, pooled over methods from PBE and r²SCAN to hybrids and G₀W₀, it took 0.3 eV off the gap in the median, and up to 1.4.", "Two forms have this group. This is the black perovskite, and the yellow form is calculated apart."]}, "values": {"volume_Å3_per_atom": 48.94, "density_g_per_cm3": 4.89, "formation_energy_eV_per_atom": -1.197, "band_gap_eV": 2.1, "least_direct_gap_eV": 2.1, "magnetic_order": "none"}, "structure": {"cell": {"a": 9.073, "b": 12.584, "c": 8.573}, "sites": [["Cs", "4c", 0.0773, 0.25, 0.4723], ["Pb", "4a", 0, 0, 0], ["I", "4c", 0.4947, 0.25, 0.5769], ["I", "8d", 0.1968, 0.538, 0.6912]], "relaxed_in": "r²SCAN", "starting_structure": "a measured one from the Crystallography Open Database", "before_relaxation": {"space_group": "Pnma", "cell": {"a": 8.864, "b": 12.484, "c": 8.578}, "sites": [["Cs", "4c", 0.0616, 0.25, 0.4799], ["Pb", "4a", 0, 0, 0], ["I", "4c", 0.497, 0.25, 0.5646], ["I", "8d", 0.1987, 0.5327, 0.6955]]}}, "measured": ["Measured at 295 K: a = 8.864 Å, b = 12.484 Å and c = 8.578 Å (Straus et al., Journal of the American Chemical Society, 2019; COD 4127359). The relaxed volume is 3.1% larger. In the measured cell, the relaxed fractional coordinates put every atom within 0.16 Å of its measured place."], "notes_on_the_results": {"notes": ["Relaxed CsPbI₃: space group Pnma, 20 atoms in the primitive cell, 48.94 Å³ per atom, 4.89 g/cm³", "Neighbours: Cs has 8 I at 3.89 to 4.22 Å [1 more I at 4.77 Å]. Pb has 6 I (2 at 3.21, 2 at 3.23 and 2 at 3.24 Å) [PbI₆ octahedron]. I1 has 2 Pb at 3.21 Å (156° apart) and 2 Cs at 3.89 and 3.94 Å. I2 has 2 Pb at 3.23 and 3.24 Å (150° apart) and 3 Cs (1 at 3.91, 1 at 4.14 and 1 at 4.22 Å).", "DFT ends in this structure both from the starting structure and from a learned potential's guess.", "Formation energy: −1.197 eV per atom, from bcc Cs (space group Im-3m), fcc Pb (space group Fm-3m) and solid I₂ (space group Cmce).", "Magnetism: no moments survive from a start with parallel spins.", "Band gap (r²SCAN): 2.10 eV, direct, at Γ. Spin–orbit coupling, which is left out, may narrow this gap. In our tests on 186 insulators with lead, pooled over methods from PBE and r²SCAN to hybrids and G₀W₀, it took 0.3 eV off the gap in the median, and up to 1.4."]}, "run_times": {"this_calculation": ["ABINIT, r²SCAN single point, 2 runs (20 atoms, 8 k-points, spin-polarised, light settings): 11 to 19 min each on 16 vCPUs (AMD EPYC).", "The learned potential PET-OMat, finite-difference Hessian to precondition DFT's relaxation, 3 runs (20 atoms): 8 s each on 4 vCPUs (Intel Xeon), summing to 24 s.", "ABINIT, r²SCAN relaxation, 3 runs (20 atoms): from 28 min (4 k-points, 5 steps) to 68 min (8 k-points, 4 steps) on 16 vCPUs (AMD EPYC), summing to 2.3 h.", "ABINIT, r²SCAN single point with band energies (20 atoms, 12 k-points, bands at 51 k-points): 19 min on 16 vCPUs (AMD EPYC).", "Together these used 50 vCPU-hours."]}}